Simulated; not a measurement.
{"formula": "LaCrO4Br", "space_group": "C2/m", "property": "spin–orbit splittings at the band edges", "method": {"name": "r²SCAN with spin–orbit coupling", "program": "dft", "known_error": "In our tests on 11 semiconductors with no atom heavier than tellurium, r²SCAN's split-off energies were typically 5% under the measured ones (in Carrier and Wei, arXiv:cond-mat/0403409), while its gaps are usually too narrow, and its spin splittings have had only one test against measurement (Sakano et al., arXiv:1205.3005)."}, "notes": ["The bands, and so the gap, were made self-consistent with spin–orbit coupling, with no atom moved.", "The crystal has an inversion, which with time reversal keeps every level twofold, so no band's spins are split.", "Coordinates of k are in the reciprocal axes of the conventional cell.", "The remaining notes are on the crystal's structure and ground state.", "The gap in r²SCAN is typically 20 to 30% too narrow, by our tests."], "structure": {"cell": {"a": 10.512, "b": 7.396, "c": 6.916, "beta": 103.83}, "sites": [["La", "4i", 0.235, 0, 0.1348], ["Cr", "4i", 0.3639, 0, 0.7394], ["Br", "4i", 0.0238, 0, 0.7537], ["O", "4i", 0.2908, 0, 0.505], ["O", "4i", 0.4792, 0, 0.2359], ["O", "8j", 0.1806, 0.3243, 0.1408]], "relaxed_in": "r²SCAN", "starting_structure": "a calculated one from the Alexandria database"}, "values": {"r²SCAN_gap_without_the_coupling_eV": 1.13, "r²SCAN_gap_with_the_coupling_eV": 1.11, "valence_top_at": "near k = (0, 0.67, 0)", "conduction_bottom_at": "near k = (0, 0.17, 0.5)", "valence_spin_splitting_meV": 0, "valence_spin_splitting_coefficient_α_eV_Å": 0, "conduction_spin_splitting_meV": 0, "conduction_spin_splitting_coefficient_α_eV_Å": 0}, "ground_state": {"method": "r²SCAN", "program": "dft", "energy_above_hull_meV_per_atom": 0, "magnetic_order": "none"}, "notes_on_the_results": {"notes": ["Without the coupling, the conduction edge at the zone-boundary point k = (0, 0, 0.5) has three levels within 155 meV. With it, the second pair of levels there lies 81 meV higher than the first, and the third 156 meV higher. The closest fit to one threefold level has a split-off energy of 11 meV. That doesn't count as a value, since they may be unrelated f levels of La.", "Without the coupling, the valence edge isn't a threefold level that lies clear of the other bands, so it gets no split-off energy."]}, "run_times": {"this_property": ["r²SCAN+SOC single point with band energies (14 atoms, 45 k-points, with a search for the band edges over many further k-points): 29 s on 16 vCPUs (Intel Xeon)."]}}